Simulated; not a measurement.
{"material": "ReB₂ on α-Ga₂O₃(0001)", "family": "contacts to zinc oxide and gallium oxide", "design": {"semiconductor": "alpha-Ga2O3", "face": "(0001)", "contact": "ReB2"}, "name": "ReB₂ on α-Ga₂O₃(0001)", "semiconductor": "alpha-Ga2O3", "semiconductor_face": "(0001)", "contact": "ReB2", "contact_structure": "relaxed from COD 2310090", "contact_space_group": "P6_3/mmc", "spin": "none, so any magnetic order is left out", "terminating_element": null, "segregated_element": null, "method": "Periodic cells of alternating semiconductor and contact, each with two interfaces and its own orientation of the contact, which takes the strain. The learned potential PET-MAD chose each cell's endings and arrangement. Our DFT code then relaxed all but the semiconductor's middle in r²SCAN (PAW, 480 eV). A barrier joins r²SCAN's Fermi level to the bulk's HSE06 band edges through the electrostatic potential in that middle, with spin–orbit coupling in the valence edge. It and the interface energy are means of the cell's two interfaces. The interface energy is against the bulk semiconductor and the strained contact, whose strain energy is the learned potential's, at the chemical potentials given, which are in the middle of any range that is left free, and against the pure element for any added atoms. That with no reservoir has each cell at the potentials that favour it least, of those that the two crystals allow. A relaxation has settled once its forces are under 0.12 eV/Å and the next step promises under 0.03 eV, or once they are under 0.35 eV/Å and two steps have gained under 0.03 eV.", "check_against_measurements": {"summary": "This method failed its comparison with measurements on such contacts. Against published electron barriers of 28 contacts on ZnO and β-Ga₂O₃, it was 0.57 eV off (root mean square), and 0.28 eV too low on average. The difference between two contacts was 0.75 eV off, which is worse than the 0.25 eV of predicting none, as it makes barriers vary with the metal far more than measured ones do. Compounds and interface energies are unchecked. That comparison came before the search was made to favour stoichiometric faces, and a rerun of most of its cases was still worse than predicting none. The calculated gaps of ZnO and β-Ga₂O₃ are only 2.50 and 4.19 eV, against a measured 3.35 (as quoted in Allen's thesis, University of Canterbury, 2008) and 4.88 (as quoted by Mock et al., Physical Review B 96, 245205, 2017), so hole barriers are probably too low. So these values are this method's, and aren't known to be a real contact's.", "properties": {}}, "notes": ["with one cell, the barrier is that of the arrangement found, and another search could give a different one", "every interface is clean and at 0 K; the search lets the outer 3 to 4 Å of each crystal mix, which for a reactive metal can take up most or all of the contact, as that may be only 11 Å thick", "the search is short and can miss the lowest arrangement, and the barriers have no image lowering or band bending", "the k-mesh is shifted to leave out the zone's centre, so states at a band's very edge aren't sampled; a negative barrier means that the Fermi level lies in the band, and its size is rough", "VASP supplied the band edges' small steps from the k-mesh to the true extrema, and the spin–orbit shift", "in choosing the cells, any more or less O than a stoichiometric face has was priced at whichever end of the semiconductor's range of chemical potentials favours it least"], "caution": "Some of these results are doubtful; see the notes after them.", "electron_barrier_eV": 1.05, "hole_barrier_eV": 3.57, "hse06_band_gap_eV": 4.62, "interface_energy_J_per_m2": 0.65, "interface_energy_with_no_reservoir_J_per_m2": 2.58, "values_are": "means over the cells", "cells_without_a_result": 0, "barrier_standard_error_eV": 0.27, "barrier_standard_error_is": "from the 0.27 eV by which such a contact's cells usually scatter", "chemical_potentials_against_the_elements_eV": {"Ga": -2.59, "O": -1.72, "Re": -0.69, "B": -0.34}, "cells": [{"contact_face": "(0001)", "contact_strains_percent": [-0.9, -0.9], "area_angstrom2": 43.0, "formula": "B48Ga36O60Re24", "electron_barrier_eV": 1.05, "hole_barrier_eV": 3.57, "interface_energy_J_per_m2": 0.65, "k_mesh": [6, 4, 1], "largest_force_eV_per_angstrom": 0.233, "relaxation_settled": false, "thickest_mixed_layer_angstrom": 0.0, "contact_atoms": 72, "contact_atoms_over_3.6_angstrom_from_the_semiconductors": 48, "structure_from_the_learned_potential": {"lattice_angstrom": [[4.984, 0.0, 0.0], [0.0, 8.633, 0.0], [0.005, 0.001, 37.18]], "species": ["B", "B", "B", "B", "B", "B", "Re", "Re", "Re", "Re", "Re", "Re", "B", "B", "B", "B", "B", "B", "O", "O", "O", "O", "O", "O", "Ga", "Ga", "Ga", "Ga", "O", "O", "O", "O", "O", "O", "Ga", "Ga", "Ga", "Ga", "O", "O", "O", "O", "O", "O", "Ga", "Ga", "Ga", "Ga", "O", "O", "O", "O", "O", "O", "Ga", "Ga", "Ga", "Ga", "O", "O", "O", "O", "O", "O", "Ga", "Ga", "Ga", "Ga", "O", "O", "O", "O", "O", "O", "Ga", "Ga", "Ga", "Ga", "O", "O", "O", "O", "O", "O", "Ga", "Ga", "Ga", "Ga", "O", "O", "O", "O", "O", "O", "Ga", "Ga", "Ga", "Ga", "O", "O", "O", "O", "O", "O", "Ga", "Ga", "Ga", "Ga", "O", "O", "O", "O", "O", "O", "B", "B", "B", "B", "B", "B", "Re", "Re", "Re", "Re", "Re", "Re", "B", "B", "B", "B", "B", "B", "B", "B", "B", "B", "B", "B", "Re", "Re", "Re", "Re", "Re", "Re", "B", "B", "B", "B", "B", "B", "B", "B", "B", "B", "B", "B", "Re", "Re", "Re", "Re", "Re", "Re", "B", "B", "B", "B", "B", "B"], "cartesian_positions_angstrom": [[3.322, 2.874, -15.599], [3.314, 5.754, -15.598], [3.318, -0.01, -15.598], [0.819, 1.436, -15.596], [0.829, 7.193, -15.594], [0.824, 4.306, -15.595], [1.647, 5.744, -14.116], [1.67, 2.861, -14.122], [4.16, 7.181, -14.114], [4.137, 1.428, -14.109], [1.662, 0.012, -14.114], [4.149, 4.323, -14.107], [0.857, 7.275, -12.556], [3.238, 5.726, -12.548], [0.775, 4.225, -12.556], [3.395, 8.56, -12.55], [0.686, 1.423, -12.542], [3.459, 2.931, -12.539], [0.911, 7.145, -11.219], [3.323, 5.847, -11.216], [3.242, 8.585, -11.215], [0.834, 1.537, -11.215], [0.752, 4.263, -11.21], [3.413, 2.834, -11.205], [2.496, 1.437, -10.248], [0.002, 5.752, -10.246], [2.493, 7.192, -9.905], [0.003, 2.878, -9.885], [1.746, 0.1, -8.996], [1.534, 5.776, -8.996], [4.026, 1.458, -8.99], [4.2, 7.07, -8.994], [4.239, 4.42, -8.986], [1.713, 2.754, -8.991], [0.002, 8.63, -8.167], [2.492, 4.318, -8.163], [2.493, 1.438, -7.492], [4.983, 5.754, -7.492], [3.477, 8.625, -6.747], [0.759, 7.328, -6.749], [0.75, 1.308, -6.747], [3.252, 3.012, -6.746], [3.241, 5.627, -6.745], [0.985, 4.309, -6.747], [-0.0, 2.877, -5.897], [2.491, 7.194, -5.897], [4.984, -0.0, -5.303], [2.493, 4.316, -5.302], [1.74, 8.507, -4.502], [4.224, 1.569, -4.502], [1.514, 2.872, -4.503], [4.232, 4.19, -4.502], [1.731, 5.885, -4.502], [4.006, 7.189, -4.503], [2.492, 1.439, -3.657], [0.0, 5.755, -3.657], [0.0, 2.878, -3.064], [2.492, 7.194, -3.064], [0.757, 4.445, -2.24], [3.249, 2.75, -2.24], [0.979, 1.439, -2.24], [3.249, 0.128, -2.24], [0.757, 7.066, -2.24], [3.471, 5.755, -2.24], [2.492, 4.316, -1.417], [0.0, 0.0, -1.417], [2.492, 1.439, -0.823], [0.0, 5.755, -0.823], [4.228, 1.311, 0.0], [1.736, 3.006, 0.0], [4.005, 4.316, 0.0], [1.736, 5.627, 0.0], [4.228, 7.322, 0.0], [1.513, 8.633, 0.0], [0.0, 2.878, 0.823], [2.492, 7.194, 0.823], [2.492, 4.316, 1.417], [4.984, 8.633, 1.417], [3.249, 5.884, 2.24], [0.757, 4.188, 2.24], [3.471, 2.878, 2.24], [0.757, 1.567, 2.24], [3.249, 8.505, 2.24], [0.979, 7.194, 2.24], [0.0, 5.755, 3.064], [2.492, 1.439, 3.064], [0.0, 2.878, 3.657], [2.492, 7.194, 3.657], [1.735, 2.742, 4.5], [4.233, 4.447, 4.501], [1.51, 5.76, 4.501], [4.227, 7.06, 4.501], [1.742, 0.13, 4.5], [4.002, 1.442, 4.5], [2.491, 4.316, 5.253], [4.985, 8.633, 5.252], [-0.0, 5.757, 5.924], [2.494, 1.438, 5.923], [3.277, 3.001, 6.745], [0.749, 1.337, 6.744], [0.787, 7.317, 6.747], [3.453, 8.609, 6.747], [0.962, 4.296, 6.744], [3.241, 5.655, 6.751], [0.001, 2.876, 7.648], [2.493, 7.194, 7.66], [0.001, 8.633, 8.004], [2.494, 4.315, 8.007], [1.577, 2.922, 8.966], [1.666, 8.54, 8.97], [4.238, 1.493, 8.967], [1.746, 5.805, 8.971], [4.159, 4.218, 8.968], [4.074, 7.243, 8.974], [1.562, 2.806, 10.301], [1.601, 5.849, 10.303], [4.274, 4.282, 10.303], [1.737, 8.614, 10.307], [4.123, 7.109, 10.31], [4.167, 1.545, 10.306], [0.832, 1.424, 11.875], [0.846, 4.32, 11.876], [0.821, 7.198, 11.876], [3.321, 5.737, 11.88], [3.336, 0.003, 11.882], [3.312, 2.885, 11.881], [4.153, 1.444, 13.359], [4.147, 7.19, 13.359], [4.158, 4.313, 13.36], [1.664, 8.629, 13.36], [1.655, 2.875, 13.361], [1.66, 5.76, 13.361], [0.83, 7.191, 14.079], [3.323, 5.755, 14.076], [0.83, 1.438, 14.079], [3.319, 8.632, 14.075], [0.828, 4.315, 14.079], [3.322, 2.875, 14.077], [4.152, 7.192, 15.596], [1.661, 5.754, 15.597], [4.153, 1.437, 15.596], [1.661, 8.631, 15.597], [4.153, 4.314, 15.596], [1.66, 2.876, 15.597], [0.829, 7.191, 17.114], [3.321, 5.752, 17.114], [0.829, 1.436, 17.114], [3.321, 8.63, 17.114], [0.829, 4.314, 17.115], [3.321, 2.875, 17.114], [4.152, 7.191, 17.828], [1.659, 5.752, 17.828], [4.152, 1.435, 17.827], [1.659, 8.63, 17.828], [4.152, 4.313, 17.828], [1.659, 2.874, 17.828], [0.829, 7.191, 19.35], [3.321, 5.753, 19.349], [0.829, 1.436, 19.349], [3.321, 8.629, 19.348], [0.829, 4.313, 19.35], [3.321, 2.874, 19.348], [4.151, 7.193, 20.864], [1.66, 5.752, 20.867], [4.151, 1.435, 20.86], [1.657, 8.629, 20.865], [4.15, 4.312, 20.861], [1.657, 2.876, 20.867]]}, "structure_relaxed_in_r2scan": {"lattice_angstrom": [[4.984, 0.0, 0.0], [0.0, 8.633, 0.0], [0.007, -0.008, 37.116]], "species": ["B", "B", "B", "B", "B", "B", "Re", "Re", "Re", "Re", "Re", "Re", "B", "B", "B", "B", "B", "B", "O", "O", "O", "O", "O", "O", "Ga", "Ga", "Ga", "Ga", "O", "O", "O", "O", "O", "O", "Ga", "Ga", "Ga", "Ga", "O", "O", "O", "O", "O", "O", "Ga", "Ga", "Ga", "Ga", "O", "O", "O", "O", "O", "O", "Ga", "Ga", "Ga", "Ga", "O", "O", "O", "O", "O", "O", "Ga", "Ga", "Ga", "Ga", "O", "O", "O", "O", "O", "O", "Ga", "Ga", "Ga", "Ga", "O", "O", "O", "O", "O", "O", "Ga", "Ga", "Ga", "Ga", "O", "O", "O", "O", "O", "O", "Ga", "Ga", "Ga", "Ga", "O", "O", "O", "O", "O", "O", "Ga", "Ga", "Ga", "Ga", "O", "O", "O", "O", "O", "O", "B", "B", "B", "B", "B", "B", "Re", "Re", "Re", "Re", "Re", "Re", "B", "B", "B", "B", "B", "B", "B", "B", "B", "B", "B", "B", "Re", "Re", "Re", "Re", "Re", "Re", "B", "B", "B", "B", "B", "B", "B", "B", "B", "B", "B", "B", "Re", "Re", "Re", "Re", "Re", "Re", "B", "B", "B", "B", "B", "B"], "cartesian_positions_angstrom": [[3.329, 2.885, -15.56], [3.32, 5.76, -15.57], [3.328, -0.002, -15.571], [0.814, 1.43, -15.578], [0.834, 7.21, -15.574], [0.841, 4.314, -15.558], [1.639, 5.771, -14.071], [1.664, 2.844, -14.087], [4.18, 7.187, -14.091], [4.157, 1.434, -14.087], [1.665, 0.024, -14.086], [4.168, 4.339, -14.073], [0.735, 7.506, -12.448], [3.121, 5.535, -12.463], [0.976, 4.284, -12.499], [3.681, 8.573, -12.443], [0.588, 1.137, -12.43], [3.322, 3.108, -12.484], [0.906, 7.174, -11.139], [3.302, 5.822, -11.155], [3.27, 8.577, -11.148], [0.815, 1.509, -11.145], [0.769, 4.262, -11.155], [3.404, 2.849, -11.157], [2.496, 1.437, -10.25], [-0.002, 5.752, -10.247], [2.49, 7.19, -9.908], [0.002, 2.879, -9.904], [1.76, 0.099, -8.948], [1.528, 5.784, -8.952], [4.02, 1.469, -8.952], [4.192, 7.062, -8.955], [4.246, 4.414, -8.95], [1.705, 2.749, -8.959], [0.001, 8.632, -8.174], [2.492, 4.315, -8.171], [2.493, 1.436, -7.501], [4.985, 5.755, -7.499], [3.476, 8.629, -6.721], [0.757, 7.327, -6.721], [0.757, 1.306, -6.719], [3.248, 3.009, -6.721], [3.248, 5.621, -6.717], [0.982, 4.315, -6.718], [0.0, 2.875, -5.902], [2.494, 7.193, -5.902], [4.985, -0.001, -5.31], [2.492, 4.315, -5.309], [1.736, 8.504, -4.482], [4.228, 1.566, -4.48], [1.513, 2.878, -4.478], [4.229, 4.188, -4.482], [1.736, 5.882, -4.48], [4.006, 7.194, -4.48], [2.492, 1.439, -3.657], [0.0, 5.755, -3.657], [0.0, 2.878, -3.064], [2.492, 7.194, -3.064], [0.757, 4.445, -2.24], [3.249, 2.75, -2.24], [0.979, 1.439, -2.24], [3.249, 0.128, -2.24], [0.757, 7.066, -2.24], [3.471, 5.755, -2.24], [2.492, 4.316, -1.417], [0.0, 0.0, -1.417], [2.492, 1.439, -0.823], [0.0, 5.755, -0.823], [4.228, 1.311, 0.0], [1.736, 3.006, 0.0], [4.005, 4.316, 0.0], [1.736, 5.627, 0.0], [4.228, 7.322, 0.0], [1.513, 8.633, 0.0], [0.0, 2.878, 0.823], [2.492, 7.194, 0.823], [2.492, 4.316, 1.417], [4.984, 8.633, 1.417], [3.249, 5.884, 2.24], [0.757, 4.188, 2.24], [3.471, 2.878, 2.24], [0.757, 1.567, 2.24], [3.249, 8.505, 2.24], [0.979, 7.194, 2.24], [0.0, 5.755, 3.064], [2.492, 1.439, 3.064], [0.0, 2.878, 3.657], [2.492, 7.194, 3.657], [1.74, 2.744, 4.476], [4.232, 4.45, 4.475], [1.509, 5.754, 4.475], [4.231, 7.06, 4.476], [1.739, 0.134, 4.474], [4.002, 1.438, 4.475], [2.494, 4.316, 5.255], [4.986, 8.632, 5.255], [0.004, 5.753, 5.928], [2.496, 1.438, 5.928], [3.284, 3.007, 6.713], [0.744, 1.338, 6.713], [0.793, 7.325, 6.712], [3.459, 8.599, 6.71], [0.969, 4.282, 6.71], [3.234, 5.655, 6.71], [0.004, 2.876, 7.669], [2.495, 7.193, 7.664], [0.005, 8.632, 8.003], [2.497, 4.315, 8.003], [1.595, 2.9, 8.908], [1.683, 8.559, 8.907], [4.217, 1.49, 8.906], [1.719, 5.806, 8.905], [4.176, 4.241, 8.903], [4.083, 7.214, 8.902], [1.78, 2.587, 10.215], [1.313, 5.806, 10.2], [4.368, 4.58, 10.204], [1.867, 8.875, 10.213], [4.27, 6.884, 10.206], [3.871, 1.484, 10.219], [0.833, 1.422, 11.834], [0.849, 4.317, 11.843], [0.828, 7.197, 11.844], [3.332, 5.735, 11.842], [3.354, -0.009, 11.834], [3.329, 2.893, 11.834], [4.158, 1.439, 13.324], [4.164, 7.18, 13.329], [4.175, 4.318, 13.332], [1.678, 8.628, 13.323], [1.67, 2.869, 13.322], [1.669, 5.755, 13.329], [0.841, 7.185, 14.05], [3.339, 5.752, 14.052], [0.848, 1.435, 14.046], [3.33, 8.634, 14.044], [0.842, 4.316, 14.052], [3.332, 2.867, 14.045], [4.159, 7.19, 15.563], [1.675, 5.754, 15.564], [4.164, 1.437, 15.559], [1.677, 8.624, 15.562], [4.167, 4.308, 15.562], [1.67, 2.875, 15.561], [0.842, 7.189, 17.085], [3.333, 5.749, 17.087], [0.844, 1.434, 17.084], [3.335, 8.628, 17.083], [0.842, 4.312, 17.089], [3.335, 2.873, 17.086], [4.165, 7.188, 17.789], [1.672, 5.75, 17.79], [4.166, 1.434, 17.786], [1.674, 8.63, 17.788], [4.163, 4.311, 17.79], [1.673, 2.874, 17.791], [0.849, 7.192, 19.312], [3.328, 5.754, 19.31], [0.838, 1.436, 19.313], [3.333, 8.624, 19.309], [0.843, 4.308, 19.317], [3.338, 2.873, 19.312], [4.162, 7.194, 20.824], [1.679, 5.743, 20.831], [4.162, 1.433, 20.817], [1.669, 8.625, 20.821], [4.161, 4.31, 20.826], [1.678, 2.886, 20.841]]}}], "notes_on_the_results": {"notes": ["in cell 1 the two interfaces together hold much more O than the semiconductor's formula gives, as the search could add and remove atoms; a real contact with less O to draw on could have another barrier", "the relaxation of cell 1 stopped before it had settled, so those values aren't a fully relaxed interface's", "the search could add or remove atoms at the chemical potentials given, as if from a reservoir, and the interface energy includes what that gained; had the two crystals been their only source, with pure elements left over, the same cells would give 2.58 J/m², or less if those elements reacted in turn"]}, "run_times": ["structure search with the learned potential PET-MAD (168 atoms): 823 s on 16 vCPUs (AMD EPYC).", "r²SCAN relaxation in our DFT code (168 atoms): 1,519 s on 16 vCPUs (Intel Xeon).", "r²SCAN single point in our DFT code (168 atoms): 1,480 s on 16 vCPUs (Intel Xeon)."]}